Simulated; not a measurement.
{"formula": "CsCeAuS3", "space_group": "P2_1/m", "property": "orbital make-up of the electronic states", "method": {"name": "r²SCAN+rVV10, with Löwdin's projections of the states", "program": "our DFT code", "known_error": "In our tests on 61 crystals, our DFT code and VASP agreed within 0.05 eV on a centre and 1 point on a share nine times in ten, but another choice of orbitals often changes a share by 10 to 60% of itself, and typically moves a centre by 0.1 eV, or by 0.3 for an early metal's d and 0.7 for a metal's p."}, "notes": ["Our DFT code projects the states on free atoms' orbitals, made orthogonal by Löwdin's method, and our own script averages over energy, so counts and shares are approximate.", "A shell's centre is the mean energy of the middle 80% of its filled states, over all its element's atoms, and its marks are the means around their 10% and 90% points. Its count includes its share of the bonds, so a formally empty shell has one too.", "Energies are from the valence-band top, and states are counted down to −12 eV, or −17 for Cs 5p, Ce 5d and S 3p. A shell may have gaps between its marks, so its centre is a mean and needn't be a level. Weight in a distant band can pull a mark far out, and the centre too.", "The shares of the highest filled and the lowest empty state are means over any states that are degenerate with them. Those within 0.3 eV can differ, since a flatter band nearby can outweigh that state.", "The rest of the states lies in shells that aren't named, such as most elements' outer s, or in no orbital, as between the atoms. Most metals' empty p shells aren't projected on, so their neighbours' counts and shares take in part of that weight.", "The empty d shell of Cs isn't projected on, so the other atoms' shares take in part of that weight.", "The d shell of Ce is wide enough to take in part of the neighbours' states, so its weight in the filled states can be too high.", "These states are calculated without spin–orbit coupling, which would split Au 5d, Ce 4f and Cs 5p.", "The remaining notes are on the crystal's structure and ground state.", "r²SCAN leaves the 4f electron of trivalent Ce at the Fermi level, which can make an insulator a metal. A partly filled 4f shell has several states in r²SCAN, and a calculation can end in one that is up to 0.1 eV per atom above the lowest.", "With spin–orbit coupling a gap in r²SCAN+rVV10 is usually too narrow, so it needn't be nearer the real one than the gap without."], "caution": "The crystal's structure or ground state is in some doubt; see the notes after the results.", "values": {"filled_shells": {"Cs 5p": {"electrons_per_atom": 6.0, "centre_eV": -8.03, "lower_mark_eV": -8.3, "upper_mark_eV": -7.7}, "Au 5d": {"electrons_per_atom": 9.6, "centre_eV": -3.46, "lower_mark_eV": -4.9, "upper_mark_eV": -1.1}, "Ce 5d": {"electrons_per_atom": 2.2, "centre_eV": null, "lower_mark_eV": null, "upper_mark_eV": -1.3}, "Ce 4f": {"electrons_per_atom": 1.0, "centre_eV": -1.05, "lower_mark_eV": -2.3, "upper_mark_eV": -0.3}, "S 3p": {"electrons_per_atom": 4.6, "centre_eV": -2.15, "lower_mark_eV": -4.3, "upper_mark_eV": -0.6}}, "shares_within_0.3_eV_of_the_valence_band_top_percent": {"S 3p": 66, "Au 5d": 19, "Ce 4f": 10, "Ce 5d": 2, "the rest": 3}, "shares_within_0.3_eV_of_the_conduction_band_bottom_percent": {"Ce 4f": 96, "S 3p": 2, "Ce 5d": 1, "the rest": 1}, "shares_of_the_highest_filled_state_percent": {"S 3p": 69, "Au 5d": 17, "Ce 4f": 10, "Ce 5d": 3, "the rest": 1}, "shares_of_the_lowest_empty_state_percent": {"Ce 4f": 98, "S 3p": 1, "the rest": 1}}, "structure": {"cell": {"a": 9.052, "b": 4.139, "c": 9.901, "beta": 111.98}, "sites": [["Cs", "2e", 0.2372, 0.25, 0.264], ["Au", "2e", 0.0316, 0.25, 0.6074], ["Ce", "2e", 0.6855, 0.25, 0.161], ["S", "2e", 0.1264, 0.25, 0.8672], ["S", "2e", 0.5272, 0.25, 0.8617], ["S", "2e", 0.7577, 0.25, 0.4431]], "relaxed_in": "r²SCAN+rVV10", "starting_structure": "a guess, made by putting other elements into a known structure and scaling its cell"}, "ground_state": {"method": "r²SCAN+rVV10", "program": "our DFT code", "energy_above_hull_meV_per_atom": 71, "magnetic_order": "none"}, "notes_on_the_results": {"notes": ["Part of Ce 5d lies far down, among the s bands, which pull its lower mark down to −12.0 eV, and can pull its centre too, which comes out at −3.68 eV, so neither is given as a value.", "The highest energy at which Cs 5p holds most of the states is −7.70 eV, and the next band begins 2.30 eV above that.", "The remaining notes are on the crystal's structure and ground state.", "The crystal's relaxation moved far from the starting structure.", "The crystal lies 71 meV per atom above another structure of this formula, one from Alexandria in space group Cmcm.", "At its size, the gap in r²SCAN+rVV10 is typically 20 to 40% too narrow, by our tests, and can be under half the real one.", "Its Ce comes out tetravalent, with no moment, which is doubtful in a compound without N, O, F or Cl: in our tests Ce was trivalent in all 30 such compounds that had a gap and a measured structure, though most of their formulas ask for that. So the real crystal, if it exists, may have moments on Ce, and then a narrower gap or none, whatever the method's usual error."]}, "run_times": {"this_property": ["Our DFT code, r²SCAN+rVV10 single point with density of states (12 atoms, 112 k-points, 588-point k-mesh for the density of states): 28 s on 16 vCPUs (AMD EPYC)."]}}